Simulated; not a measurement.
{"material": "AlN with In on 25% of the cation sites, with the dopants in quasi-random arrangement 4, stress-free", "wanted": "its permittivity, stiffness and piezoelectric constants", "series": ["AlN with 12 In on cation sites, in a cell of 48 formula units, stress-free: the dopants' arrangement changes", "AlN with 12 X on cation sites, in a cell of 48 formula units, with the dopants in quasi-random arrangement 4, stress-free: the element X changes", "AlN with n In on cation sites, in a cell of 48 formula units, with the dopants in quasi-random arrangement 4, stress-free: the number n changes"], "method": "Plane-wave PAW DFT in our DFT code, at 0 K, in a neutral periodic cell of 48 formula units, Al36In12N48, with a smooth cutoff centred at 570 eV (510 in HSE06). Structures were searched with the learned potential PET-MAD, and relaxed on the forces of r²SCAN+rVV10. The cations are in one fixed quasi-random arrangement. The cell's a and c are relaxed, and it keeps its hexagonal shape. Values in r²SCAN, PBEsol, LDA and HSE06 are each relaxed again in that functional, on its own lattice. Gaps are between the last filled and the first empty level on four k-points that include Γ, after a search for lower electronic states. Optical permittivities and Born charges are by perturbation theory, on k-points that our DFT code refines. The ions' harmonic response, the stiffness and the Berry phases are by finite differences on the k-point (¼, ¼, ¼), and in HSE06 on those four points.", "definitions": "Permittivities are relative and at fixed strain, stiffnesses are at fixed field, and piezoelectric constants are the proper ones. All are those of one domain, with no part from moving walls, hopping defects or a change of phase. Axis 3 is c, from a cation to the anion that it bonds along c, and the tensors are averaged about it. d33f = e33/C33 and e31f = e31 − e33·C13/C33 are a clamped film's, kt² = e33²/(e33² + ε₀·ε33·C33), and the sound speed is the longitudinal one at open circuit. The effective polar frequency is that at which one vibration with all the Born charges' strength would give the ions' part of the permittivity. The shifts are means along axis 3, for a field or a strain along it, and linearity is tested only there. Coordinations are Hoppe's effective ones.", "known_errors": ["Mean errors of r²SCAN+rVV10 against measurements at room temperature, with marks that were set beforehand: undoped wurtzites' stiffness, 5% on 15 values (mark 10%); undoped wurtzites' piezoelectric constants, 17% on 6 values (mark 20%); undoped wurtzites' static permittivity, 8% on 5 values (mark 15%); AlScN's stiffness, 5% on 14 values (mark 10%) and 8% on 6 changes with doping (mark 50%); AlScN's piezoelectric constants e, 10% on 11 values (mark 20%) and 22% on 2 changes with doping (mark 50%); AlScN's piezoelectric constants d, 13% on 7 values (mark 30%); d33 in wurtzite alloys other than AlScN, 57% on 4 values (mark 30%), which misses; their gain in d33, 37% on 6 changes with doping (mark 50%); AlN alloys' coupling, 36% on 7 values (mark 30%) and 65% on 2 changes with doping (mark 50%), which misses; AlN alloys' sound speed, 6% on 5 values (mark 7%) and 20% on 3 changes with doping (mark 50%); AlN alloys' static permittivity, 19% on 8 values (mark 20%); wurtzites' optical permittivity, 12% on 11 values (mark 10%) and 37% on 5 changes with doping (mark 50%), which misses.", "For AlN and its alloys alone, the sizes were off by these amounts: static permittivity −35 to +15% (9 values); constants e −13 to +24% (14 values); constants d −22 to +28% (9 values); coupling −4 to +94% (7 values); stiffness −16 to +14% (19 values); optical permittivity −6 to −3% (3 values).", "Most alloys' measured values are films' or resonators', and laboratories differ by up to about half, so that error may not all be the method's. Strained films, GaN's piezoelectric constants and hosts other than AlN, GaN and ZnO weren't checked against measurements.", "Against denser k-meshes, in three alloys, the semilocal permittivities, stiffnesses and e33 moved by 0.2% at most, and the shears' e by under 2%.", "In 8 polar cells VASP, along our DFT code's patterns of shifts, differed on average by 12.6% in the ions' part of ε33, 1.2% in e33 and 0.3% in C33.", "In 12 nitride alloys, the standard deviation between two or three quasi-random arrangements was 0 to 8% in e33, 1 to 12% in d33f and 0 to 5% in ε33."], "phases": {"wurtzite": {"static_permittivity_33": {"r²SCAN+rVV10": 10.13, "r²SCAN": 10.18, "PBEsol": 10.81, "LDA": 10.46, "HSE06": 9.98}, "static_permittivity_11": {"r²SCAN+rVV10": 8.75, "r²SCAN": 8.78, "PBEsol": 9.32, "LDA": 9.05, "HSE06": 8.6}, "optical_permittivity_33": {"r²SCAN+rVV10": 5.0, "r²SCAN": 4.98, "PBEsol": 5.47, "LDA": 5.33, "HSE06": 4.82}, "optical_permittivity_11": {"r²SCAN+rVV10": 4.8, "r²SCAN": 4.78, "PBEsol": 5.23, "LDA": 5.1, "HSE06": 4.64}, "e33_C_per_m2": {"r²SCAN+rVV10": 1.35, "r²SCAN": 1.29, "PBEsol": 1.36, "LDA": 1.41, "HSE06": 1.33}, "e31_C_per_m2": {"r²SCAN+rVV10": -0.59, "r²SCAN": -0.57, "PBEsol": -0.61, "LDA": -0.64, "HSE06": -0.58}, "e15_C_per_m2": {"r²SCAN+rVV10": -0.37, "r²SCAN": -0.35, "PBEsol": -0.38, "LDA": -0.4, "HSE06": -0.36}, "d33_pm_per_V": {"r²SCAN+rVV10": 5.4, "r²SCAN": 5.2, "PBEsol": 5.9, "LDA": 5.8, "HSE06": 5.3}, "d31_pm_per_V": {"r²SCAN+rVV10": -2.4, "r²SCAN": -2.3, "PBEsol": -2.7, "LDA": -2.7, "HSE06": -2.4}, "d15_pm_per_V": {"r²SCAN+rVV10": -3.8, "r²SCAN": -3.6, "PBEsol": -4.3, "LDA": -4.4, "HSE06": -3.7}, "d33f_pm_per_V": {"r²SCAN+rVV10": 3.92, "r²SCAN": 3.78, "PBEsol": 4.2, "LDA": 4.14, "HSE06": 3.86}, "e31f_C_per_m2": {"r²SCAN+rVV10": -1.01, "r²SCAN": -0.96, "PBEsol": -1.04, "LDA": -1.09, "HSE06": -0.99}, "thickness_coupling_kt2_percent": {"r²SCAN+rVV10": 5.6, "r²SCAN": 5.2, "PBEsol": 5.6, "LDA": 5.9, "HSE06": 5.5}, "C33_GPa": {"r²SCAN+rVV10": 344, "r²SCAN": 342, "PBEsol": 323, "LDA": 341, "HSE06": 345}, "C11_GPa": {"r²SCAN+rVV10": 347, "r²SCAN": 345, "PBEsol": 324, "LDA": 341, "HSE06": 349}, "C12_GPa": {"r²SCAN+rVV10": 134, "r²SCAN": 130, "PBEsol": 128, "LDA": 135, "HSE06": 133}, "C13_GPa": {"r²SCAN+rVV10": 106, "r²SCAN": 103, "PBEsol": 102, "LDA": 109, "HSE06": 106}, "C44_GPa": {"r²SCAN+rVV10": 96, "r²SCAN": 97, "PBEsol": 88, "LDA": 92, "HSE06": 98}, "sound_speed_along_c_km_per_s": {"r²SCAN+rVV10": 8.95, "r²SCAN": 8.93, "PBEsol": 8.71, "LDA": 8.84, "HSE06": 8.95}, "gap_eV": {"r²SCAN+rVV10": 2.88, "r²SCAN": 2.89, "PBEsol": 2.37, "LDA": 2.56, "HSE06": 3.69}, "lattice_constants_A": {"r²SCAN+rVV10": [3.208, 5.16], "r²SCAN": [3.213, 5.169], "PBEsol": [3.213, 5.172], "LDA": [3.187, 5.132], "HSE06": [3.209, 5.156]}, "what_explains_them_in_r²SCAN+rVV10": {"c_over_a": 1.609, "mean_u": 0.3806, "least_and_most_buckling_of_a_column_A": [0.42, 0.72], "volume_per_cation_site_A3": 22.99, "density_g_per_cm3": 4.546, "by_element": {"Al": {"coordination": 4.0, "bond_A": 1.904, "bader_charge_e": 2.49, "born_charge_11_33_e": [2.57, 2.7], "shift_against_N_pm_per_MV_per_cm": 0.21, "shift_against_N_pm_per_percent_of_strain": 0.78}, "In": {"coordination": 4.0, "bond_A": 2.121, "bader_charge_e": 1.55, "born_charge_11_33_e": [2.68, 2.87], "shift_against_N_pm_per_MV_per_cm": 0.3, "shift_against_N_pm_per_percent_of_strain": 1.59}, "N": {"coordination": 3.7, "bond_A": 1.934, "bader_charge_e": -2.26, "born_charge_11_33_e": [-2.6, -2.74]}}, "largest_shear_stress_that_the_held_shape_leaves_GPa": 0.7, "effective_polar_frequency_11_33_per_cm": [608, 563], "ions'_part_of_the_permittivity_33": {"linear": 5.13, "between fields of ±1 MV/cm": 5.13}, "with_the_ions_clamped": {"e33_C_per_m2": -0.56, "C33_GPa": 435}, "ions'_part_of_e33_C_per_m2": {"linear": 1.9, "between strains of ±0.5%": 1.91}}}}, "changes": {"from": "AlN with In on 25% of the cation sites, stress-free", "the wurtzite phase's static permittivity along c": {"r²SCAN+rVV10": -0.02, "r²SCAN": -0.02, "PBEsol": -0.01, "LDA": -0.01, "HSE06": -0.02, "methods_agree_on_the_sign": "too close to tell"}, "the wurtzite phase's e33, in C/m²": {"r²SCAN+rVV10": -0.01, "r²SCAN": -0.01, "PBEsol": -0.01, "LDA": -0.01, "HSE06": -0.01, "methods_agree_on_the_sign": "too close to tell"}, "the wurtzite phase's d33 with its plane clamped, in pm/V": {"r²SCAN+rVV10": 0.0, "r²SCAN": -0.01, "PBEsol": 0.0, "LDA": 0.0, "HSE06": -0.01, "methods_agree_on_the_sign": "too close to tell"}, "the wurtzite phase's thickness coupling kt², in %": {"r²SCAN+rVV10": 0.0, "r²SCAN": 0.0, "PBEsol": 0.0, "LDA": -0.1, "HSE06": 0.0, "methods_agree_on_the_sign": "too close to tell"}, "the wurtzite phase's C33, in GPa": {"r²SCAN+rVV10": -2, "r²SCAN": -2, "PBEsol": -2, "LDA": -2, "HSE06": -2, "methods_agree_on_the_sign": "yes"}}, "r²SCAN+rVV10_structure_of_the_wurtzite_phase": {"cell_A": [[9.624, 0.0, 0.0], [0.0, 11.112, 0.0], [0.0, 0.0, 10.32]], "fractional_positions": {"Al": "0.9999 0.9999 0.9948; 0.1593 0.2515 0.9992; 0.0068 0.1666 0.2448; 0.1652 0.4194 0.2509; 0.0027 0.9978 0.5038; 0.0036 0.1667 0.7535; 0.1635 0.4180 0.7502; 0.0010 0.4989 0.9982; 0.1601 0.7507 0.9975; 0.0064 0.6625 0.2478; 0.1639 0.9176 0.2533; 0.0044 0.5049 0.4995; 0.1645 0.7511 0.4981; 0.0036 0.6654 0.7485; 0.1618 0.9143 0.7459; 0.3249 0.1685 0.2566; 0.4895 0.4155 0.2613; 0.3275 0.9967 0.5061; 0.4918 0.2518 0.5028; 0.3259 0.1683 0.7482; 0.4934 0.4216 0.7434; 0.4985 0.7525 0.9905; 0.3264 0.6665 0.2537; 0.3269 0.5061 0.5009; 0.4945 0.7482 0.5101; 0.3282 0.6706 0.7457; 0.4981 0.9115 0.7517; 0.6745 0.9944 0.9930; 0.8466 0.2481 0.9996; 0.8467 0.4135 0.2500; 0.8423 0.2516 0.5006; 0.8433 0.4185 0.7499; 0.8404 0.7492 0.9905; 0.8399 0.7482 0.5089; 0.6679 0.6691 0.7504; 0.8393 0.9121 0.7543", "In": "0.1624 0.2518 0.4979; 0.3245 0.9959 0.9958; 0.4966 0.2481 0.0013; 0.3263 0.5082 0.0011; 0.4912 0.9122 0.2516; 0.6712 0.1757 0.2501; 0.6679 0.9980 0.5050; 0.6693 0.1718 0.7479; 0.6740 0.4998 0.9985; 0.6665 0.6635 0.2498; 0.8458 0.9119 0.2464; 0.6708 0.4952 0.5005", "N": "0.0190 0.0086 0.1784; 0.1671 0.2553 0.1921; 0.9849 0.1536 0.4294; 0.1656 0.4335 0.4346; 0.9996 0.0023 0.6901; 0.1637 0.2523 0.7025; 0.0022 0.1626 0.9383; 0.1514 0.4110 0.9344; 0.0044 0.5008 0.1859; 0.1659 0.7519 0.1897; 0.9997 0.6671 0.4373; 0.1644 0.9161 0.4418; 0.0028 0.5034 0.6859; 0.1639 0.7511 0.6838; 0.0024 0.6614 0.9349; 0.1451 0.9059 0.9284; 0.3141 0.0098 0.2006; 0.4783 0.2573 0.2052; 0.3443 0.1554 0.4401; 0.4794 0.4129 0.4441; 0.3304 0.9992 0.6946; 0.4808 0.2583 0.6863; 0.3132 0.1735 0.9284; 0.4968 0.4203 0.9217; 0.3301 0.5025 0.2076; 0.4808 0.7362 0.1725; 0.3322 0.6699 0.4415; 0.4822 0.9074 0.4569; 0.3271 0.5049 0.6889; 0.4976 0.7464 0.6937; 0.3278 0.6875 0.9287; 0.5123 0.9132 0.9354; 0.6671 0.9977 0.1762; 0.8570 0.2574 0.1821; 0.6672 0.1865 0.4597; 0.8571 0.4099 0.4340; 0.6688 0.9829 0.7090; 0.8550 0.2592 0.6836; 0.6866 0.1604 0.9547; 0.8523 0.4069 0.9332; 0.6669 0.4747 0.2089; 0.8518 0.7350 0.1721; 0.6670 0.6840 0.4563; 0.8511 0.9064 0.4520; 0.6704 0.4992 0.7085; 0.8383 0.7473 0.6945; 0.6689 0.6827 0.9347; 0.8397 0.9141 0.9402"}}, "run_times": ["one phase's search with PET-MAD, and its r²SCAN+rVV10 relaxations in our DFT code, 2 runs (96 atoms): 145 to 225 s each on 8 vCPUs (AMD EPYC).", "r²SCAN+rVV10 relaxations and responses to fields and strains, for 1 phase, in our DFT code (96 atoms): 59 s on one H200.", "the phases relaxed again in r²SCAN, in our DFT code, with steps from PET-MAD (96 atoms): 37 s on 8 vCPUs (AMD EPYC).", "r²SCAN relaxations and responses to fields and strains, for 1 phase, in our DFT code (96 atoms): 31 s on one H200.", "the phases relaxed again in PBEsol, in our DFT code, with steps from PET-MAD (96 atoms): 38 s on 8 vCPUs (AMD EPYC).", "PBEsol relaxations and responses to fields and strains, for 1 phase, in our DFT code (96 atoms): 35 s on one H200.", "the phases relaxed again in LDA, in our DFT code, with steps from PET-MAD (96 atoms): 59 s on 8 vCPUs (AMD EPYC).", "LDA relaxations and responses to fields and strains, for 1 phase, in our DFT code (96 atoms): 24 s on one H200.", "HSE06 relaxations and responses to fields and strains, for 1 phase, in our DFT code (96 atoms): 122 s on one H200."]}